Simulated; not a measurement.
{"material": "amorphous SiO₂/largely crystalline HfO₂ with an oxide layer of 50% B and 50% Y", "family": "dipole layers between amorphous silica and largely crystalline hafnia", "design": {"dopant": "B", "codopant": "Y", "share": 50}, "added_cations_1e14_per_cm2": {"B": 3.63, "Y": 3.63}, "method": "Learned potentials made this structure. NEP89 quenched the two films, and PET-MAD relaxed them, and then, with every mass set to 25 u, melted the middle of the stack at 5000 K, held it at 3200 K for 4.5 ps, cooled it to 1400 K in 9 ps and then to 100 K, and relaxed it. r²SCAN at 500 eV (PAW, Γ point, dipole correction) then relaxed it for up to 12 steps, towards 0.12 eV/Å. Atoms tagged 0 stayed where the potentials put them, and those tagged 2 moved as one body. The undoped stacks' and crystalline oxides' values were calculated beforehand in the DFT code, with the same PAW files. A threshold shift is the vacuum step of a blank, which is the same stack with a layer of HfO₂, less this stack's.", "check_against_measurements": "This method missed its check: for six elements, differences between mean shifts were 0.32 V off, where 0.25 was allowed and predicting no change gives 0.44. That supports a large change's direction, and not its size. The other quantities are unchecked. No measured shift was compared for B. Measured with Y alone, in other stacks: −0.14 V for 0.1 nm of its oxide, and −0.22 V for 0.7 nm (Zheng et al., IEEE Transactions on Electron Devices, 2022).", "limits": "There is no silicon channel, gate metal or fixed charge, and the layer was put at the interface by hand. The potentials have no explicit long-range electrostatics. PET-MAD's energies favour large dipoles more than r²SCAN's do, so it probably exaggerates differences between layers. The slab's free faces can set its gap. The melt's height is fixed by an assumed volume for each oxide, which the added thickness mostly repeats.", "note": "This is one small glass. Its step scatters from glass to glass by 0.6 to 1.2 V, depending on the layer, so only the mean of many is a prediction. A state's shares are as the DFT code divides it among the atoms, and another division would give other shares.", "zero_of_the_shifts": "The blank only adds HfO₂ to HfO₂, which should shift nothing, yet its vacuum step lies 0.26 ± 0.05 V from that of the stack with no layer, for an unknown cause. So the zero of these shifts is unsure by about that much, and those from the blank were mostly more negative than the measured ones. This layer's mean shift is negative from the blank and positive from the stack with no layer, so the calculation doesn't show which way it moves a threshold.", "threshold_shift_of_all_cells_V": {"mean": -0.194, "standard_error": 0.08, "cells": 128, "mean_from_the_stack_with_no_layer": 0.071}, "r2SCAN": {"vacuum_step_hafnia_less_silica_eV": -1.857, "slab_gap_eV": 3.92, "highest_filled_state_shares": {"O": 0.96, "Si": 0.02, "Hf": 0.0, "B": 0.0, "Y": 0.02}, "lowest_empty_state_shares": {"O": 0.39, "Si": 0.0, "Hf": 0.61, "B": 0.0, "Y": 0.0}, "threshold_shift_V": 0.429, "largest_force_left_eV_per_angstrom": 0.083, "dopants": {"B": {"effective_coordination_number": 2.99, "oxygen_bond_angstrom": 1.37, "share_of_its_oxygens_on_Si": 0.2, "share_of_its_oxygens_on_Hf": 0.5}, "Y": {"effective_coordination_number": 4.91, "oxygen_bond_angstrom": 2.262, "share_of_its_oxygens_on_Si": 0.71, "share_of_its_oxygens_on_Hf": 0.29}}, "Si_O_Si_bridges": 43, "oxygens_on_one_Si": 11, "O_O_bonds": 0}, "structure_from_the_learned_potentials": {"cell_angstrom": [10.5, 10.5, 29.0], "elements": "O Si Si Si O O O Si O O O Si Si O Si O Si Si Si O Si O O Si O O O Si Si O O O O O Si O O Si O O Si O O O O Si O O Si O O O O Si O Si O O O Si Si O O Si O O O O O O O O O O O O O O O Hf O O O Hf O O O Hf O O Hf O Hf O O O O Hf O O O Hf O O Hf O O Hf Hf Hf O O O Hf O Hf O O O O O Hf Hf Hf Hf O O O Hf Hf O O Hf O O O Hf Hf Hf O Hf O O O O O B Y O B O B O O B Y O O Y O Y O O O", "tags": "00111100000110111001000110100110001110100111110011010100111110001101111012212111111212121221211121122221122121122121221212122111122212221121222111111111111111111111", "positions_angstrom": [[3.377, 3.662, 5.896], [4.443, 4.417, 6.88], [7.278, 6.717, 8.99], [3.624, 1.455, 12.222], [7.634, 7.484, 13.667], [1.627, 9.46, 16.811], [4.053, 10.207, 8.345], [3.452, 9.07, 7.342], [10.32, 10.194, 5.71], [0.429, 7.787, 6.993], [9.6, 4.135, 7.208], [2.715, 7.433, 10.688], [4.627, 9.947, 9.92], [0.727, 4.237, 5.252], [4.965, 3.973, 13.42], [4.231, 0.69, 10.899], [2.041, 7.905, 13.759], [1.226, 7.245, 8.341], [0.24, 4.218, 8.326], [3.821, 4.991, 13.93], [5.361, 7.169, 6.824], [0.87, 9.965, 8.165], [9.397, 2.346, 5.219], [7.747, 8.984, 13.164], [0.728, 1.257, 10.038], [4.699, 8.564, 6.438], [5.897, 3.315, 14.552], [9.644, 3.925, 5.621], [10.428, 0.563, 8.84], [1.233, 7.658, 9.958], [9.008, 10.461, 9.449], [4.219, 6.012, 6.757], [7.773, 5.666, 7.852], [6.551, 6.678, 5.832], [1.034, 2.724, 10.781], [5.225, 4.127, 10.46], [10.488, 3.662, 9.793], [0.819, 9.331, 6.664], [4.312, 2.922, 12.413], [2.749, 7.837, 8.18], [1.814, 3.294, 6.099], [8.2, 8.012, 9.293], [2.0, 1.66, 12.073], [4.066, 0.795, 13.64], [6.046, 5.002, 12.66], [3.765, 5.96, 15.241], [6.019, 4.172, 6.487], [0.948, 5.666, 8.438], [7.895, 9.427, 10.061], [6.291, 9.816, 9.906], [9.992, 1.498, 7.586], [1.794, 9.511, 13.831], [1.41, 1.772, 5.689], [3.721, 4.424, 9.917], [2.364, 9.515, 6.214], [7.235, 5.285, 6.342], [6.492, 9.897, 13.477], [2.461, 3.527, 10.444], [3.317, 7.463, 14.757], [8.8, 3.196, 12.519], [6.585, 4.607, 11.142], [4.112, 3.984, 8.405], [5.928, 7.349, 8.352], [10.37, 1.303, 6.005], [7.117, 5.931, 10.387], [8.504, 1.786, 13.285], [1.483, 3.366, 7.697], [8.292, 9.253, 11.635], [3.849, 8.618, 10.499], [7.718, 3.453, 11.276], [3.362, 5.989, 10.24], [8.346, 4.826, 5.226], [10.436, 1.564, 18.026], [3.382, 5.356, 21.964], [10.381, 0.105, 21.96], [8.608, 1.538, 19.997], [6.881, 7.883, 21.773], [1.696, 3.859, 19.609], [3.72, 3.896, 17.66], [3.337, 7.723, 19.647], [5.164, 6.662, 20.114], [1.527, 1.414, 20.156], [2.529, 5.244, 16.087], [10.382, 3.882, 23.349], [1.837, 9.099, 19.614], [8.63, 2.588, 23.721], [6.946, 4.346, 18.065], [1.632, 1.219, 22.243], [3.266, 1.075, 18.237], [5.131, 7.841, 23.729], [3.382, 3.881, 23.346], [7.166, 9.7, 18.642], [5.133, 1.218, 22.243], [5.028, 0.275, 16.295], [1.609, 6.672, 20.189], [8.247, 0.437, 16.015], [3.38, 2.63, 21.76], [8.609, 0.526, 18.165], [5.188, 1.485, 20.052], [1.635, 5.028, 23.78], [3.382, 0.103, 21.957], [8.632, 6.474, 22.26], [1.631, 2.588, 23.714], [5.041, 4.018, 19.724], [0.453, 7.91, 16.358], [8.632, 10.285, 23.777], [10.382, 5.358, 21.968], [6.678, 8.044, 19.638], [10.381, 9.138, 23.356], [1.397, 0.201, 18.528], [0.788, 7.219, 14.56], [5.132, 2.587, 23.715], [10.374, 2.633, 21.762], [8.555, 5.552, 18.385], [5.132, 5.027, 23.779], [0.065, 7.91, 19.72], [10.373, 7.885, 21.774], [8.629, 7.842, 23.735], [10.39, 2.816, 12.048], [6.88, 2.631, 21.761], [6.86, 6.832, 18.096], [8.631, 1.221, 22.246], [6.868, 2.984, 19.63], [5.134, 6.47, 22.257], [6.883, 3.88, 23.348], [9.99, 9.657, 18.879], [4.836, 9.119, 19.304], [2.111, 2.889, 16.302], [5.289, 0.328, 18.279], [3.382, 9.136, 23.352], [6.884, 5.356, 21.965], [1.633, 10.283, 23.774], [10.44, 2.979, 19.6], [5.131, 10.283, 23.775], [1.629, 7.842, 23.727], [8.634, 5.029, 23.781], [5.151, 5.471, 18.148], [3.36, 2.806, 19.57], [6.882, 9.136, 23.355], [8.687, 4.161, 19.907], [1.632, 6.471, 22.257], [6.883, 0.103, 21.96], [3.379, 7.881, 21.772], [8.627, 7.009, 20.027], [9.046, 9.717, 14.058], [8.744, 4.505, 13.41], [2.762, 4.042, 16.702], [6.412, 1.138, 14.63], [2.331, 7.378, 12.269], [9.824, 4.292, 16.473], [8.902, 5.286, 16.224], [0.946, 2.623, 15.598], [10.067, 4.149, 17.819], [10.331, 6.894, 17.972], [8.843, 9.854, 15.436], [7.373, 5.582, 14.548], [5.198, 5.838, 15.999], [10.393, 3.483, 15.536], [2.968, 0.209, 15.362], [3.616, 6.767, 18.008], [0.074, 0.748, 13.088], [0.968, 1.426, 14.956], [6.861, 1.688, 18.041], [9.273, 8.861, 16.249]]}, "structure_after_r2SCAN": {"cell_angstrom": [10.5, 10.5, 29.0], "elements": "O Si Si Si O O O Si O O O Si Si O Si O Si Si Si O Si O O Si O O O Si Si O O O O O Si O O Si O O Si O O O O Si O O Si O O O O Si O Si O O O Si Si O O Si O O O O O O O O O O O O O O O Hf O O O Hf O O O Hf O O Hf O Hf O O O O Hf O O O Hf O O Hf O O Hf Hf Hf O O O Hf O Hf O O O O O Hf Hf Hf Hf O O O Hf Hf O O Hf O O O Hf Hf Hf O Hf O O O O O B Y O B O B O O B Y O O Y O Y O O O", "tags": "00111100000110111001000110100110001110100111110011010100111110001101111012212111111212121221211121122221122121122121221212122111122212221121222111111111111111111111", "positions_angstrom": [[3.377, 3.662, 5.896], [4.443, 4.417, 6.88], [7.3, 6.745, 8.965], [3.681, 1.476, 12.171], [7.753, 7.471, 13.678], [1.698, 9.5, 16.742], [4.053, 10.207, 8.345], [3.452, 9.07, 7.342], [10.32, 10.194, 5.71], [0.429, 7.787, 6.993], [9.6, 4.135, 7.208], [2.729, 7.452, 10.654], [4.65, 9.949, 9.897], [0.727, 4.237, 5.252], [5.025, 3.987, 13.357], [4.278, 0.71, 10.857], [2.077, 7.922, 13.709], [1.226, 7.245, 8.341], [0.24, 4.218, 8.326], [3.871, 5.009, 13.832], [5.361, 7.169, 6.824], [0.87, 9.965, 8.165], [9.397, 2.346, 5.219], [7.81, 8.96, 13.135], [0.736, 1.257, 10.042], [4.699, 8.564, 6.438], [5.93, 3.323, 14.502], [9.644, 3.925, 5.621], [10.428, 0.563, 8.84], [1.231, 7.673, 9.952], [9.014, 10.485, 9.464], [4.219, 6.012, 6.757], [7.773, 5.666, 7.852], [6.551, 6.678, 5.832], [1.077, 2.736, 10.764], [5.275, 4.214, 10.42], [10.506, 3.655, 9.791], [0.819, 9.331, 6.664], [4.394, 2.934, 12.335], [2.749, 7.837, 8.18], [1.814, 3.294, 6.099], [8.234, 8.044, 9.208], [2.057, 1.678, 12.04], [4.125, 0.823, 13.588], [6.119, 5.019, 12.626], [3.802, 5.956, 15.155], [6.019, 4.172, 6.487], [0.948, 5.666, 8.438], [7.911, 9.423, 10.031], [6.308, 9.802, 9.888], [9.992, 1.498, 7.586], [1.849, 9.528, 13.781], [1.41, 1.772, 5.689], [3.747, 4.457, 9.904], [2.364, 9.515, 6.214], [7.235, 5.285, 6.342], [6.542, 9.849, 13.46], [2.491, 3.56, 10.441], [3.338, 7.462, 14.713], [8.84, 3.198, 12.461], [6.644, 4.657, 11.102], [4.112, 3.984, 8.405], [5.928, 7.349, 8.352], [10.37, 1.303, 6.005], [7.186, 5.999, 10.389], [8.525, 1.762, 13.165], [1.483, 3.366, 7.697], [8.315, 9.19, 11.593], [3.861, 8.638, 10.492], [7.779, 3.501, 11.212], [3.378, 6.018, 10.205], [8.346, 4.826, 5.226], [10.484, 1.597, 17.925], [3.43, 5.41, 21.877], [10.429, 0.159, 21.874], [8.659, 1.574, 19.908], [6.928, 7.937, 21.686], [1.758, 3.884, 19.513], [3.786, 3.878, 17.558], [3.39, 7.74, 19.556], [5.212, 6.694, 20.03], [1.57, 1.45, 20.072], [2.582, 5.21, 15.988], [10.43, 3.936, 23.262], [1.899, 9.125, 19.517], [8.678, 2.642, 23.634], [7.012, 4.374, 17.971], [1.679, 1.272, 22.156], [3.318, 1.098, 18.163], [5.178, 7.894, 23.642], [3.43, 3.934, 23.259], [7.222, 9.735, 18.573], [5.181, 1.271, 22.156], [5.069, 0.302, 16.221], [1.656, 6.713, 20.107], [8.258, 0.502, 15.911], [3.428, 2.683, 21.673], [8.662, 0.549, 18.07], [5.238, 1.516, 19.971], [1.683, 5.082, 23.693], [3.429, 0.156, 21.871], [8.679, 6.528, 22.174], [1.678, 2.642, 23.627], [5.094, 4.047, 19.631], [0.516, 7.966, 16.286], [8.68, 10.339, 23.69], [10.43, 5.412, 21.881], [6.72, 8.072, 19.54], [10.428, 9.191, 23.269], [1.448, 0.234, 18.453], [0.806, 7.253, 14.498], [5.179, 2.641, 23.628], [10.422, 2.687, 21.675], [8.608, 5.592, 18.311], [5.18, 5.081, 23.692], [0.118, 7.959, 19.642], [10.42, 7.938, 21.688], [8.676, 7.896, 23.648], [10.445, 2.839, 12.039], [6.928, 2.685, 21.674], [6.904, 6.863, 18.005], [8.679, 1.275, 22.159], [6.926, 3.015, 19.537], [5.181, 6.523, 22.17], [6.931, 3.934, 23.262], [10.046, 9.721, 18.856], [4.885, 9.129, 19.182], [2.178, 2.858, 16.196], [5.347, 0.356, 18.193], [3.429, 9.19, 23.266], [6.931, 5.41, 21.878], [1.68, 10.337, 23.687], [10.497, 3.01, 19.508], [5.178, 10.337, 23.688], [1.676, 7.895, 23.64], [8.681, 5.083, 23.694], [5.201, 5.486, 18.051], [3.418, 2.828, 19.474], [6.929, 9.189, 23.268], [8.739, 4.201, 19.827], [1.679, 6.524, 22.17], [6.93, 0.157, 21.874], [3.427, 7.935, 21.685], [8.673, 7.046, 19.943], [9.105, 9.732, 14.0], [8.778, 4.471, 13.397], [2.827, 4.013, 16.601], [6.433, 1.14, 14.541], [2.363, 7.374, 12.236], [9.909, 4.334, 16.414], [8.996, 5.34, 16.164], [0.982, 2.622, 15.52], [10.147, 4.196, 17.759], [10.384, 6.962, 17.89], [8.895, 9.93, 15.366], [7.435, 5.575, 14.53], [5.235, 5.837, 15.914], [10.455, 3.512, 15.482], [3.008, 0.261, 15.305], [3.648, 6.754, 17.927], [0.115, 0.748, 12.991], [0.963, 1.426, 14.879], [6.916, 1.718, 17.96], [9.377, 9.003, 16.234]]}, "run_times": ["melt and quench of 2 cells with the learned potential PET-MAD, 64 runs (164 atoms): 2,114 to 5,485 s each on 4 vCPUs (AMD EPYC, Intel Xeon).", "r²SCAN relaxation, 128 runs (164 atoms): 118 to 1,173 s each on 16 vCPUs (AMD EPYC, Intel Xeon).", "HSE06 single point, 4 runs (164 atoms): 602 to 1,145 s each on 16 vCPUs (Intel Xeon)."]}